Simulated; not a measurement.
{"formula": "La8GaGe5", "space_group": "I-4", "property": "a calculation that gave no result", "of": {"calculation": "the spins' linear response", "settings": {"transition": "Curie", "functional": "r2SCAN"}}, "method": {"name": "the spins' linear response, for the crystal as relaxed in r²SCAN", "program": "dft"}, "caution": "The crystal's structure or ground state is in some doubt; see the notes after the results.", "structure": {"cell": {"a": 9.385, "c": 9.418}, "sites": [["La", "8g", 0.0666, 0.32, 0.9418], ["La", "8g", 0.0689, 0.1849, 0.3104], ["Ga", "2a", 0, 0, 0], ["Ge", "2c", 0, 0.5, 0.25], ["Ge", "8g", 0.1255, 0.2492, 0.6262]], "relaxed_in": "r²SCAN", "starting_structure": "a calculated one from the Alexandria database"}, "ground_state": {"method": "r²SCAN", "program": "dft", "energy_above_hull_meV_per_atom": 28, "magnetic_order": "ferromagnetic", "kind_of_order_is_decided_in_this_method": false}, "notes_on_the_results": {"notes": ["The calculation in r²SCAN gave no ordering temperature. In this calculation the moments die, so there is nothing to couple.", "The remaining notes are on the crystal's structure and ground state.", "The magnetic order is undecided, since no order with opposed spins was tried. DFT often gives a metal weak moments that the real one lacks, so this one's may not be real."]}, "run_times": {"this_calculation": ["r²SCAN single point (14 atoms, 32 k-points, spin-polarised, light settings): 35 s on 4 vCPUs (AMD EPYC)."]}}